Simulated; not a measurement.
{"formula": "LaInSe2", "space_group": "R-3m", "property": "spin–orbit splittings at the band edges", "method": {"name": "r²SCAN with spin–orbit coupling", "program": "dft", "known_error": "In our tests on 11 semiconductors with no atom heavier than tellurium, r²SCAN's split-off energies were typically 5% under the measured ones (in Carrier and Wei, arXiv:cond-mat/0403409), while its gaps are usually too narrow, and its spin splittings have had only one test against measurement (Sakano et al., arXiv:1205.3005)."}, "notes": ["The bands, and so the gap, were made self-consistent with spin–orbit coupling, with no atom moved.", "The crystal has an inversion, which with time reversal keeps every level twofold, so no band's spins are split.", "Coordinates of k are in the reciprocal axes of the conventional cell.", "The remaining notes are on the crystal's structure and ground state.", "The gap in r²SCAN+rVV10 is typically 20 to 30% too narrow, by our tests."], "structure": {"cell": {"a": 4.356, "c": 22.822}, "sites": [["La", "3a", 0, 0, 0], ["In", "3b", 0, 0, 0.5], ["Se", "6c", 0, 0, 0.2606]], "relaxed_in": "r²SCAN+rVV10", "starting_structure": "a calculated one from the Alexandria database"}, "values": {"r²SCAN_gap_without_the_coupling_eV": 1.27, "r²SCAN_gap_with_the_coupling_eV": 1.26, "valence_top_at": "zone-boundary point k = (0, 0, 1.5)", "conduction_bottom_at": "zone-boundary point k = (0, 0.5, 1)", "valence_spin_splitting_meV": 0, "valence_spin_splitting_coefficient_α_eV_Å": 0, "conduction_spin_splitting_meV": 0, "conduction_spin_splitting_coefficient_α_eV_Å": 0}, "ground_state": {"method": "r²SCAN+rVV10", "program": "dft", "energy_above_hull_meV_per_atom": 106, "magnetic_order": "none"}, "notes_on_the_results": {"notes": ["Without the coupling, neither edge is a threefold level that lies clear of the other bands, so no split-off energy is given.", "The remaining notes are on the crystal's structure and ground state.", "Another structure of this formula, one from Alexandria in space group Amm2, lies 84 meV per atom below the crystal."]}, "run_times": {"this_property": ["r²SCAN single point, 2 runs (4 atoms): 5 s (81 k-points) and 6 s (338 k-points) on 4 vCPUs (Intel Xeon).", "r²SCAN single point with band energies, 2 runs (4 atoms, 81 k-points): 6 s (bands at 42 k-points) and 8 s (bands at 69 k-points) on 4 vCPUs (Intel Xeon).", "r²SCAN+SOC single point with band energies (4 atoms, 81 k-points, with a search for the band edges over many further k-points): 8 s on 16 vCPUs (Intel Xeon).", "Together these used 3.8 vCPU-minutes."]}}